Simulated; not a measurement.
{"formula": "Sr9In3N2", "space_group": "P-3m1", "property": "relaxed structure and formation energy", "method": {"name": "r²SCAN", "program": "dft", "known_error": "On alloys and other crystals with few anions or none in our tests, it missed measured formation enthalpies by 0.05 eV per atom and volumes by 1.5% on average. Its competing phases and elements may have used one too. Put on one zero, their energies agreed within 0.13 meV per atom in nine of ten, but about one magnetic run in fifty ended in another state."}, "notes": ["A learned potential took the relaxation's first steps, and DFT finished it. No distortion of lower symmetry was looked for, except any that an order of spins or orbitals brings, so the crystal may be unstable against one.", "The hull is built from a list of measured and predicted phases of these elements, in the same method. Most of those were relaxed by a learned potential and then loosely by DFT, which in a few left the potential's cell as it was.", "A label such as Sr1 counts that element's sites, in the structure's order.", "The formation energy is relative to fcc Sr (ferromagnetic in r²SCAN, unlike the real metal; the moments lower that metal by about 8 meV per Sr atom), tetragonal In and N₂ molecules.", "Our list of phases has no other structure of this formula, so none was compared.", "r²SCAN can give a metal moments that are too large, or that the real one lacks, and can choose the wrong order."], "caution": "Some of these results are doubtful; see the notes after them.", "structure": {"cell": {"a": 7.558, "c": 9.296}, "sites": [["Sr", "3e", 0.5, 0, 0], ["Sr", "6i", 0.176, 0.824, 0.3208], ["In", "1a", 0, 0, 0], ["In", "2d", "1/3", "2/3", 0.6634], ["N", "2d", "1/3", "2/3", 0.1703]], "relaxed_in": "r²SCAN", "before_relaxation": {"source": "a guess, made by putting other elements into another crystal's structure, and relaxing or resizing it with learned potentials", "space_group": "P-3m1", "cell": {"a": 7.531, "c": 9.286}, "sites": [["Sr", "3e", 0.5, 0, 0], ["Sr", "6i", 0.1754, 0.8246, 0.3177], ["In", "1a", 0, 0, 0], ["In", "2d", "1/3", "2/3", 0.6529], ["N", "2d", "1/3", "2/3", 0.1695]]}}, "values": {"formation_energy_eV_per_atom": -0.585, "energy_above_hull_meV_per_atom": 0, "cohesive_energy_eV_per_atom": 2.94, "band_gap_eV": 0.0, "states_at_fermi_level_per_eV_per_atom": 0.12, "unenhanced_sommerfeld_coefficient_mJ_per_K2_per_mol_of_atoms": 0.29, "density_g_per_cm3": 4.19, "volume_Å3_per_atom": 32.85, "magnetic_order": "antiferromagnetic", "kind_of_order_is_decided_in_this_method": true, "net_moment_μB_per_formula_unit": 0.0, "dimensions_of_bonding": 3, "is_polar": false, "nearest_neighbours_Å": {"Sr–N": 2.49, "Sr–In": 3.77}, "neighbours": {"Sr1": "2 N at 2.70 Å (180° apart), 8 Sr (4 at 3.66 and 4 at 3.78 Å) and 4 In (2 at 3.78 and 2 at 3.81 Å)", "Sr2": "1 N at 2.49 Å, 4 Sr (2 at 3.57 and 2 at 3.66 Å) and 4 In (1 at 3.77, 2 at 3.78 and 1 at 3.79 Å)", "In1": "12 Sr (6 at 3.77 and 6 at 3.78 Å) [cuboctahedron]", "In2": "12 Sr (6 at 3.78, 3 at 3.79 and 3 at 3.81 Å) [cuboctahedron]", "N": "6 Sr (3 at 2.49 and 3 at 2.70 Å) [NSr₆ octahedron]"}, "lowest_mixture_of_other_formulas": [{"formula": "Sr6In2N", "space_group": "Fm-3m", "share_of_atoms": 0.643, "formation_energy_eV_per_atom": -0.533, "structure_is_from": "Alexandria"}, {"formula": "Sr4In2N", "space_group": "I4_1/amd", "share_of_atoms": 0.25, "formation_energy_eV_per_atom": -0.646, "structure_is_from": "the Materials Project"}, {"formula": "Sr2N", "space_group": "R-3m", "share_of_atoms": 0.107, "formation_energy_eV_per_atom": -0.683, "structure_is_from": "the Materials Project"}], "energy_above_that_mixture_meV_per_atom": -7}, "notes_on_the_results": {"notes": ["The states at the Fermi level are averaged over about 0.1 eV. Its bands overlap so little that this average may be what gives it most of them, so they and the Sommerfeld coefficient are only rough.", "The relaxed crystal is itself among the listed phases, one built by analogy with a form of Sr₉Tl₃N₂.", "In its magnetic order, a distortion strains the crystal by up to 2.6% and shifts atoms by up to 0.09 Å, which is averaged out in the structure that is given.", "Any gap is under 0.05 eV, as the valence and conduction bands touch or nearly do."]}, "run_times": {"relaxation_and_ground_state": ["The learned potential PET-MAD, first guess at the structure, which DFT may not use (14 atoms): 10 s on 4 vCPUs (Intel Xeon).", "r²SCAN single point, 2 runs (14 atoms): 15 s (100 k-points, light settings) and 28 s (18 k-points, spin-polarised) on 4 vCPUs (AMD EPYC).", "r²SCAN single point, 14 runs: from 10 s (14 atoms, 100 k-points, spin-polarised, light settings) to 48 s (28 atoms, 96 k-points, spin-polarised) on 16 vCPUs (AMD EPYC), summing to 6.0 min.", "r²SCAN relaxation, 4 runs: from 16 s (14 atoms, 100 k-points, 5 steps) to 54 s (28 atoms, 48 k-points, spin-polarised, 5 steps) on 16 vCPUs (AMD EPYC), summing to 2.0 min.", "r²SCAN single point with band energies, 2 runs (28 atoms, 96 k-points, spin-polarised): 1.9 min (bands at 74 k-points) and 2.0 min (bands at 47 k-points) on 16 vCPUs (AMD EPYC).", "Together these used 3.2 vCPU-hours."]}}